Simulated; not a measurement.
{"formula": "Sc6Fe2Ag", "space_group": "Immm", "property": "relaxed structure and formation energy", "method": {"name": "r²SCAN", "program": "dft", "known_error": "On magnetic metals in our tests, it missed measured formation enthalpies by 0.08 eV per atom and volumes by 2% on average. Its competing phases and elements may have used any of our builds. Put on one zero, their energies agreed within 0.13 meV per atom in nine of ten, but about one magnetic run in fifty ended in another state."}, "notes": ["A learned potential took the relaxation's first steps, and DFT finished it. No distortion of lower symmetry was looked for, except any that an order of spins or orbitals brings, so the crystal may be unstable against one.", "The hull is built from a list of measured and predicted phases of these elements, in the same method. Most of those were relaxed by a learned potential and then loosely by DFT, which in a few left the potential's cell as it was.", "In our tests the cohesive energies of 22 transition metals missed by 0.4 eV per atom on average, and a compound carries its elements' errors in proportion.", "The states at the Fermi level are averaged over about 0.1 eV.", "A label such as Sc1 counts that element's sites, in the structure's order.", "The formation energy is relative to hcp Sc (ferromagnetic in r²SCAN, unlike the real metal; the moments lower that metal by about 40 meV per Sc atom), ferromagnetic bcc Fe and fcc Ag.", "Our list of phases has no other structure of this formula, so none was compared.", "r²SCAN puts the magnetic metals Cr, Fe and Co too low in energy beside many of their compounds, so one that has been made can seem unstable, most of all where that element is among its competing phases. In our tests, the formation energies of CoSb, Co₂P, Zr₂Co, HfCo₂, FeGe, FeSi and Cr₃Si lay about 0.1 to 0.2 eV per atom above measured ones, but those of Pt's alloys with Cr or Fe (CrPt₃, FePt, FePt₃ and Fe₃Pt) lay about as far below.", "r²SCAN can give a metal moments that are too large, or that the real one lacks, and can choose the wrong order."], "structure": {"cell": {"a": 8.979, "b": 8.809, "c": 9.292}, "sites": [["Sc", "8l", 0, 0.2952, 0.2415], ["Sc", "8m", 0.2049, 0, 0.1823], ["Sc", "8n", 0.28, 0.3157, 0], ["Fe", "4g", 0, 0.1296, 0], ["Fe", "4i", 0, 0, 0.3825], ["Ag", "2b", 0, 0.5, 0.5], ["Ag", "2d", 0.5, 0, 0.5]], "relaxed_in": "r²SCAN", "before_relaxation": {"source": "a calculated one from the Alexandria database", "space_group": "Immm", "cell": {"a": 8.74, "b": 8.838, "c": 9.267}, "sites": [["Sc", "8l", 0, 0.2847, 0.228], ["Sc", "8m", 0.2061, 0, 0.1871], ["Sc", "8n", 0.2875, 0.3095, 0], ["Fe", "4g", 0, 0.1223, 0], ["Fe", "4i", 0, 0, 0.3857], ["Ag", "2b", 0, 0.5, 0.5], ["Ag", "2d", 0.5, 0, 0.5]]}}, "values": {"formation_energy_eV_per_atom": -0.053, "energy_above_hull_meV_per_atom": 67, "cohesive_energy_eV_per_atom": 4.09, "band_gap_eV": 0.0, "states_at_fermi_level_per_eV_per_atom": 1.05, "unenhanced_sommerfeld_coefficient_mJ_per_K2_per_mol_of_atoms": 2.47, "density_g_per_cm3": 4.42, "volume_Å3_per_atom": 20.42, "magnetic_order": "ferrimagnetic", "kind_of_order_is_decided_in_this_method": true, "net_moment_μB_per_formula_unit": 0.67, "dimensions_of_bonding": 3, "is_polar": false, "nearest_neighbours_Å": {"Fe–Fe": 2.18, "Sc–Fe": 2.62, "Sc–Ag": 2.88}, "neighbours": {"Sc1": "2 Fe at 2.68 and 2.91 Å, 2 Ag at 2.88 and 3.00 Å and 9 Sc at 3.23 to 3.61 Å", "Sc2": "3 Fe (1 at 2.62 and 2 at 2.75 Å), 1 Ag at 3.15 Å and 9 Sc at 3.23 to 3.39 Å", "Sc3": "3 Fe (2 at 2.78 and 1 at 3.00 Å), 2 Ag at 2.99 and 3.41 Å and 9 Sc at 3.25 to 3.37 Å", "Fe1": "1 Fe at 2.28 Å, 8 Sc (2 at 2.68, 4 at 2.75 and 2 at 3.00 Å) and 1 Ag at 3.26 Å", "Fe2": "1 Fe at 2.18 Å and 8 Sc (2 at 2.62, 4 at 2.78 and 2 at 2.91 Å)", "Ag1": "12 Sc (4 at 3.00, 4 at 3.15 and 4 at 3.41 Å) [icosahedron]", "Ag2": "8 Sc (4 at 2.88 and 4 at 2.99 Å) and 2 Fe at 3.26 Å"}, "lowest_mixture_of_other_formulas": [{"formula": "Sc2Ag", "space_group": "Fd-3m", "share_of_atoms": 0.333, "formation_energy_eV_per_atom": -0.195, "structure_is_from": "Alexandria"}, {"formula": "ScFe2", "space_group": "Fd-3m", "share_of_atoms": 0.333, "formation_energy_eV_per_atom": -0.164, "structure_is_from": "the Materials Project"}, {"formula": "Sc", "share_of_atoms": 0.333}], "energy_above_that_mixture_meV_per_atom": 67}, "run_times": {"relaxation_and_ground_state": ["The learned potential PET-OMat, first guess at the structure, which DFT may not use (18 atoms): 10 s on 4 vCPUs (AMD EPYC).", "r²SCAN single point (18 atoms, 3×3×3 k-mesh, spin-polarised): 46 s on 4 vCPUs (AMD EPYC).", "r²SCAN single point, 3 runs (18 atoms, spin-polarised, light settings): from 36 s (108 k-points) to 46 s (128 k-points) on 16 vCPUs (AMD EPYC), summing to 2.0 min.", "r²SCAN relaxation, 3 runs (spin-polarised): from 48 s (36 atoms, 54 k-points, 6 steps) to 4.3 min (72 atoms, 36 k-points, 10 steps) on 16 vCPUs (AMD EPYC), summing to 6.0 min.", "r²SCAN single point (18 atoms, 5×5×5 k-mesh, light settings): 18 s on 4 vCPUs (AMD EPYC).", "r²SCAN single point, 30 runs (spin-polarised): from 11 s (18 atoms, 5×5×5 k-mesh, light settings) to 5.2 min (72 atoms, 64 k-points) on 16 vCPUs (AMD EPYC), summing to 27 min.", "r²SCAN single point with band energies (18 atoms, 256 k-points, bands at 102 k-points, spin-polarised): 56 s on 16 vCPUs (AMD EPYC).", "Together these used 9.7 vCPU-hours."]}}